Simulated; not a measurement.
{"formula": "TiFePt14", "space_group": "P4/mmm", "property": "electric field gradients and quadrupole couplings", "method": {"name": "r²SCAN", "program": "dft", "known_error": "In our tests on 74 crystals, none a known magnet or with a U, 83 quadrupole couplings lay typically 10% from the measured ones, but small ones can be far off, and in four salts with nearly degenerate d orbitals Fe's Mössbauer splittings were mostly 1.6 to 3 times too large."}, "notes": ["Spin–orbit coupling is left out, which can move the gradients at and beside Pt. In our tests it moved some heavy elements' by next to nothing, and Bi's in Bi₂Se₃ by over half.", "The gradients are those of the magnetic state, whose order, uneven filling of the orbitals or slight distortion can give a site a gradient or an asymmetry that the structure's symmetry forbids.", "The remaining notes are on the crystal's structure and ground state.", "r²SCAN puts the magnetic metals Cr, Fe and Co too low in energy beside many of their compounds, so one that has been made can seem unstable, most of all where that element is among its competing phases.", "r²SCAN can give a metal moments that are too large, or that the real one lacks, and can choose the wrong order."], "caution": "Some of these results are doubtful; see the notes after them.", "structure": {"cell": {"a": 5.532, "c": 7.886}, "sites": [["Ti", "1a", 0, 0, 0], ["Fe", "1c", 0.5, 0.5, 0], ["Pt", "1b", 0, 0, 0.5], ["Pt", "1d", 0.5, 0.5, 0.5], ["Pt", "2e", 0, 0.5, 0.5], ["Pt", "2f", 0, 0.5, 0], ["Pt", "8r", 0.2499, 0.2499, 0.2411]], "relaxed_in": "r²SCAN", "starting_structure": "a calculated one from the Alexandria database"}, "values": {"sites": null}, "ground_state": {"method": "r²SCAN", "program": "dft", "energy_above_hull_meV_per_atom": 37, "magnetic_order": "ferromagnetic", "kind_of_order_is_decided_in_this_method": false}, "notes_on_the_results": {"notes": ["The gradients are for atoms at rest. Vzz is the tensor's principal value of largest size, in 10²¹ V/m², and η its asymmetry. A site's number counts its element's sites in the structure's order. None is given as a value, since a gradient at Pt didn't settle.", "The gradient at Pt1 didn't settle, since its Vzz of about −0.35 changes by 0.32 on a coarser mesh of k-points.", "At Pt2, Vzz = −2.34 along c and η = 0. A coarser mesh of k-points changes it by 18%.", "At Pt3, Vzz = +3.38 along c and η = 0.43. A coarser mesh of k-points changes it by 10%.", "At Pt4, Vzz = −9.00 along c and η = 0.96.", "At Pt5, Vzz = +2.34 at 17° to its shortest bond (to Ti) and η = 0.45. A coarser mesh of k-points changes it by 11%.", "By Löwdin's projections, Pt2's d orbitals hold 9.04 electrons, and dxy + dx²−y² − (dxz + dyz)/2 − dz² is −0.11, with z along the axis of Vzz; Pt3's d orbitals hold 8.95 electrons, and dxy + dx²−y² − (dxz + dyz)/2 − dz² is −0.01, with z along the axis of Vzz; Pt4's d orbitals hold 8.94 electrons, and dxy + dx²−y² − (dxz + dyz)/2 − dz² is +0.07, with z along the axis of Vzz. These counts move charge from anions to cations, so they compare only between sites with like neighbours, and to about 0.03 electron. A positive imbalance makes Vzz more positive, but uneven p orbitals, which aren't counted, often outweigh it.", "Vzz at other sites: Ti −1.26, Fe −0.87.", "At another element's site that isn't called unsure, a coarser mesh of k-points may change the gradient by up to a quarter, or by 0.04 × 10²¹ V/m² where it is small.", "The remaining notes are on the crystal's structure and ground state.", "The magnetic order is undecided, since the lowest states are too close to rank with confidence."]}, "run_times": {"this_property": ["r²SCAN single point with electric field gradients, 2 runs (16 atoms, spin-polarised, 800 eV cutoff): 54 s (392 k-points) and 4.3 min (768 k-points) on 16 vCPUs.", "r²SCAN single point (16 atoms, 864 k-points, spin-polarised): 2.2 min on 16 vCPUs (Intel Xeon).", "Together these used 2.0 vCPU-hours."]}}